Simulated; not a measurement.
{"formula": "K3Nd3PaS8", "space_group": "R-3m", "property": "refractive index and optical absorption", "method": {"name": "r²SCAN+rVV10 by independent particles, moved to HSE06's gap, without excitons, local fields, phonons or spin–orbit coupling", "program": "our DFT code", "known_error": "We have no test on magnets or with 4f electrons held in the core, and in our tests on 54 other crystals with direct gaps over 1.2 eV, it missed the refractive index measured below the gap by 3% on average."}, "notes": ["Spin–orbit coupling, which is left out, splits a partly filled f shell, and may change the gap and this spectrum markedly.", "The onsets share the error of HSE06's gap. We have no test on such magnets, and in our tests on four magnetic dioxides of actinides HSE06 missed the measured gap by 0.3 eV on average.", "The remaining notes are on the crystal's structure and ground state.", "Few compounds of Pa have been made, so a missing competing phase is likelier than usual.", "Nd is calculated as trivalent, with its 4f electrons held in the core, so their moment and levels are left out. Its PAW file is pslibrary's, regenerated with an added f projector that was set by agreement with VASP.", "A partly filled 5f shell has several states in r²SCAN, and a calculation can end in one that is up to 0.1 eV per atom above the lowest, with another gap and another ranking of the magnetic orders.", "r²SCAN puts the filled 5f levels of protactinium too high and the empty ones too low, so the real gap may be much wider than r²SCAN's.", "The ground state's values with spin–orbit coupling are our DFT code's without it, plus the changes that VASP finds in r²SCAN, since our DFT code can't add it with our PAW files that hold 4f electrons in the core.", "r²SCAN+rVV10 can choose the wrong magnetic order, or give one to a crystal that really has none."], "caution": "Some of these results are doubtful; see the notes after them.", "structure": {"cell": {"a": 8.29, "c": 22.039}, "sites": [["K", "9d", 0.5, 0, 0.5], ["Nd", "9e", 0.5, 0, 0], ["Pa", "3a", 0, 0, 0], ["S", "6c", 0, 0, 0.2635], ["S", "18h", 0.1609, 0.8391, 0.0675]], "relaxed_in": "r²SCAN+rVV10", "starting_structure": "a calculated one from the Alexandria database"}, "values": {"refractive_index_at_long_wavelengths": 2.11, "electronic_permittivity": 4.47, "refractive_index_at_589_nm": 2.09, "refractive_index_at_589_nm_by_polarisation": {"across c": 2.12, "along c": 2.03}, "birefringence_at_long_wavelengths": 0.164, "birefringence_at_589_nm": 0.095, "abbe_number": null, "onset_of_direct_absorption_at_1_per_μm_eV": 1.89, "onset_above_band_gap_eV": 0.22, "onset_of_direct_absorption_at_10_per_μm_eV": 4.49, "direct_absorption_at_589_nm_per_μm": 2.1, "efficiency_of_an_ideal_solar_cell_0.5_μm_thick_by_direct_absorption_percent": 18.7}, "ground_state": {"method": "r²SCAN+rVV10", "program": "our DFT code", "energy_above_hull_meV_per_atom": 26, "magnetic_order_without_4f_moments": "ferromagnetic", "kind_of_order_is_decided_in_this_method": false}, "notes_on_the_results": {"notes": ["Every transition is moved up by 1.28 eV, which makes the least direct gap 1.66 eV, as in HSE06. That is also its band gap.", "The transition across r²SCAN+rVV10's least direct gap, at Γ, is forbidden or nearly so: its Kane energy 2|p|²/m is under 0.01 eV. The first transition at that point whose mean Kane energy is 1 eV or more lies 2.59 eV higher.", "Some polarisation reaches 1 per μm at 1.88 eV, and at 1.98 eV all of them do, a spread of 0.09 eV. By axis, it is first reached at 1.88 eV across c and 1.98 eV along c.", "Up to 9 eV, the mean ε₂, smoothed by 0.1 eV, has peaks of 0.56 at 2.0 eV, 6.3 at 5.2 eV and 8.0 at 8.0 eV.", "Light of 589 nm lies above the direct gap, so the index there is the real part of a complex one, which we haven't tested and which can change fast with the wavelength. The mean index doesn't rise from 656 nm to 486, where it is 2.27 and 2.21, so it has no Abbe number.", "Sunlight (AM1.5G) offers 23.6 mA/cm² above the band gap of 1.66 eV, of which a film 500 nm thick on a mirror, with no reflection at its front, absorbs 15.0. With only the radiative loss of a perfect absorber with that gap, a film's efficiency would be 18.7%. That is as uncertain as the absorption near the edge.", "The shift exceeds the gap that it corrects, so the strength of the absorption near the edge is uncertain. Where that absorption is strong, the index is uncertain too, even at long wavelengths. In a magnet one shift for all transitions is crude, and those within an ion's own shell, which colour many such crystals, are missing. With Pa, spin–orbit coupling could lower the edge by anything from almost nothing to about 1.2 eV, and no value from this spectrum is corrected for that. If p, d or f levels of Pa form a band edge, spin–orbit coupling mixes them, which can brighten a weak or forbidden transition, though not one that parity forbids, and can shrink the spread between polarisations. The 4f electrons of Nd are held in the core, so every transition from or to them is missing, and the real crystal can absorb light below these onsets. r²SCAN+rVV10 misplaces the f levels of Pa, so the transitions from or to them are unreliable.", "The remaining notes are on the crystal's structure and ground state.", "The ground state's moments on protactinium are the spins alone, without the orbital moments that spin–orbit coupling brings. The real moments on protactinium, and their order, may be quite different, or they may vanish.", "The magnetic order is undecided, since the lowest states are too close to rank with confidence. The spins lie 8.3 Å or more apart and hardly couple, so they would be paramagnetic at all but the lowest temperatures.", "The gap depends on the order: in r²SCAN+rVV10 and on the same k-points, another state, with opposed spins and no net moment, has a gap that is 0.06 eV wider.", "The ground state's band edges weren't searched for again with spin–orbit coupling, so its gap with that may be too wide."]}, "run_times": {"this_property": ["Our DFT code, HSE06 single point with band energies, 2 runs (15 atoms, 16 k-points, bands at 3 k-points, spin-polarised): 2.5 to 3.8 min each on 16 vCPUs (Intel Xeon).", "Our DFT code, PBEsol+U single point, 2 runs (15 atoms, 9 k-points, spin-polarised): 14 to 21 s each on 4 vCPUs (Intel Xeon).", "Our DFT code, PBEsol+U search for the lowest filling of the orbitals (15 atoms, 9 k-points, spin-polarised, light settings): 30 s on 4 vCPUs (Intel Xeon).", "Our DFT code, r²SCAN+rVV10 single point with independent-particle optics, 2 runs (15 atoms, 128 k-points, spin-polarised): 69 s (1 k-point for the optics, 47 empty bands) and 7.4 min (105 empty bands, k·p interpolation between the k-points) on 16 vCPUs (Intel Xeon).", "Together these used 4.0 vCPU-hours."]}}